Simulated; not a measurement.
{"formula": "K2SbCl3F2", "space_group": "P2_12_12_1", "property": "orbital make-up of the electronic states", "method": {"name": "r²SCAN, with Löwdin's projections of the states", "program": "our DFT code", "known_error": "In our tests on 61 crystals, our DFT code and VASP agreed within 0.05 eV on a centre and 1 point on a share nine times in ten, but another choice of orbitals often changes a share by 10 to 60% of itself, and typically moves a centre by 0.1 eV, or by 0.3 for an early metal's d and 0.7 for a metal's p."}, "notes": ["Our DFT code projects the states on free atoms' orbitals, made orthogonal by Löwdin's method, and our own script averages over energy, so counts and shares are approximate.", "A shell's centre is the mean energy of the middle 80% of its filled states, over all its element's atoms, and its marks are the means around their 10% and 90% points. Its count includes its share of the bonds, so a formally empty shell has one too.", "What a shell has below the lowest energy that is counted, as in the 2s bands of N, O and F, is left out, so its count can be short.", "Energies are from the valence-band top, and states are counted down to −12 eV, or −17 for K 3p and Sb 5s. A shell may have gaps between its marks, so its centre is a mean and needn't be a level. Weight in a distant band can pull a mark far out, and the centre too.", "The shares of the highest filled and the lowest empty state are means over any states that are degenerate with them. Those within 0.3 eV can differ, since a flatter band nearby can outweigh that state.", "The rest of the states lies in shells that aren't named, such as most elements' outer s, or in no orbital, as between the atoms. Most metals' empty p shells aren't projected on, so their neighbours' counts and shares take in part of that weight.", "These states are calculated without spin–orbit coupling, which would split Sb 5p.", "The remaining notes are on the crystal's structure and ground state.", "The gap of a halide in r²SCAN is typically 25 to 35% too narrow, by our tests.", "With spin–orbit coupling a gap in r²SCAN is usually too narrow, so it needn't be nearer the real one than the gap without."], "caution": "The crystal's structure or ground state is in some doubt; see the notes after the results.", "values": {"filled_shells": {"K 3p": {"electrons_per_atom": 6.0, "centre_eV": -11.72, "lower_mark_eV": -11.9, "upper_mark_eV": -11.6}, "Sb 5s": {"electrons_per_atom": 1.7, "centre_eV": -6.21, "lower_mark_eV": -9.2, "upper_mark_eV": -0.2}, "Sb 5p": {"electrons_per_atom": 1.4, "centre_eV": -3.67, "lower_mark_eV": -4.9, "upper_mark_eV": -0.9}, "Cl 3p": {"electrons_per_atom": 5.6, "centre_eV": -1.55, "lower_mark_eV": -3.1, "upper_mark_eV": -0.7}, "F 2p": {"electrons_per_atom": 5.6, "centre_eV": -3.91, "lower_mark_eV": -5.7, "upper_mark_eV": -2.6}}, "shares_within_0.3_eV_of_the_valence_band_top_percent": {"Cl 3p": 68, "Sb 5s": 19, "Sb 5p": 6, "F 2p": 5, "the rest": 2}, "shares_within_0.3_eV_of_the_conduction_band_bottom_percent": {"Sb 5p": 62, "Cl 3p": 16, "F 2p": 4, "the rest": 17}, "shares_of_the_highest_filled_state_percent": {"Cl 3p": 68, "Sb 5s": 18, "Sb 5p": 7, "F 2p": 5, "the rest": 1}, "shares_of_the_lowest_empty_state_percent": {"Sb 5p": 60, "Cl 3p": 14, "F 2p": 4, "the rest": 21}}, "structure": {"cell": {"a": 7.724, "b": 8.11, "c": 12.778}, "sites": [["K", "4a", 0.0129, 0.1485, 0.3484], ["K", "4a", 0.0435, 0.0293, 0.7082], ["Sb", "4a", 0.1137, 0.1158, 0.0247], ["Cl", "4a", 0.0791, 0.8318, 0.9227], ["Cl", "4a", 0.2342, 0.3325, 0.1546], ["Cl", "4a", 0.2482, 0.2839, 0.8474], ["F", "4a", 0.1103, 0.9714, 0.1531], ["F", "4a", 0.1424, 0.9543, 0.5183]], "relaxed_in": "r²SCAN", "starting_structure": "a measured one from the Crystallography Open Database"}, "ground_state": {"method": "r²SCAN", "program": "our DFT code", "energy_above_hull_meV_per_atom": 0, "magnetic_order": "none"}, "notes_on_the_results": {"notes": ["The highest energy at which K 3p holds most of the states is −11.49 eV, and the next band begins 3.05 eV above that.", "The remaining notes are on the crystal's structure and ground state.", "The ground state's band edges weren't searched for again with spin–orbit coupling, so its gap with that may be too wide."]}, "run_times": {"this_property": ["Our DFT code, r²SCAN single point with density of states (32 atoms, 36 k-points, 245-point k-mesh for the density of states): 2.4 min on 16 vCPUs (AMD EPYC)."]}}